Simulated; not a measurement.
{"formula": "LiBa2B5O10", "space_group": "P2_1/m", "property": "elastic stiffness", "method": {"name": "r²SCAN, from the stresses under strains of about 1% with the atoms relaxed, at 0 K", "program": "dft", "known_error": "In our tests of r²SCAN on semiconductors and insulators without moments, the bulk modulus was typically 6% from the measured one (167 crystals), and the shear modulus 4%, mostly too high (57)."}, "notes": ["The constants are the independent ones, in Voigt's notation, with x along a and y in the plane of a and b.", "The first three moduli are a polycrystal's, as Hill's means of Reuss's and Voigt's bounds, and they give the sound speeds and the Debye temperature. The hydrostatic bulk modulus is a single crystal's, in the limit of zero pressure. The minimum conductivity is Cahill's estimate of what vibrations alone would carry in the same solid fully disordered, at high temperature, and isn't the crystal's.", "An elastically stable crystal can still have unstable vibrations.", "The remaining notes are on the crystal's structure and ground state.", "The gap in r²SCAN is typically 20 to 30% too narrow, by our tests."], "values": {"bulk_modulus_GPa": 77.2, "shear_modulus_GPa": 34.7, "young_modulus_GPa": 90.5, "poisson_ratio": 0.3, "elastically_stable": true, "elastic_constants_GPa": {"C11": 193, "C12": 50.6, "C13": 38.4, "C22": 93.4, "C23": 59.1, "C33": 131, "C44": 30.4, "C55": 25.7, "C66": 45.0, "C15": 1.7, "C25": -3.4, "C35": 12.9, "C46": -0.5}, "density_g_per_cm3": 3.93, "hydrostatic_bulk_modulus_GPa": 75.1, "bulk_modulus_bounds_GPa": [75.1, 79.2], "shear_modulus_bounds_GPa": [31.2, 38.1], "universal_anisotropy_index": 1.2, "bulk_over_shear_modulus": 2.23, "young_moduli_along_x_y_z_GPa": [165, 57.4, 84.2], "linear_compressibilities_along_x_y_z_per_TPa": [2.65, 6.72, 3.97], "longitudinal_sound_speed_km_per_s": 5.61, "transverse_sound_speed_km_per_s": 2.97, "mean_sound_speed_km_per_s": 3.32, "debye_temperature_K": 436, "minimum_lattice_thermal_conductivity_W_per_m_K": 1.3}, "structure": {"cell": {"a": 4.416, "b": 14.581, "c": 6.719, "beta": 104.31}, "sites": [["Li", "2e", 0.0125, 0.25, 0.0229], ["Ba", "4f", 0.3338, 0.5885, 0.6966], ["B", "2e", 0.2334, 0.25, 0.4974], ["B", "4f", 0.0484, 0.5796, 0.1779], ["B", "4f", 0.44, 0.1637, 0.8239], ["O", "2e", 0.0529, 0.25, 0.3053], ["O", "2e", 0.3775, 0.25, 0.9167], ["O", "4f", 0.1715, 0.5131, 0.3096], ["O", "4f", 0.2201, 0.6454, 0.1052], ["O", "4f", 0.2779, 0.0868, 0.8973], ["O", "4f", 0.3319, 0.1678, 0.5974]], "relaxed_in": "r²SCAN", "starting_structure": "a calculated one from the Materials Project"}, "ground_state": {"method": "r²SCAN", "program": "dft", "energy_above_hull_meV_per_atom": 0, "magnetic_order": "none"}, "run_times": {"this_property": ["r²SCAN relaxation in a fixed cell for the elastic constants, 9 runs (36 atoms, 56 k-points): from 20 s (3 steps) to 40 s (6 steps) on 16 vCPUs (AMD EPYC), summing to 4.6 min."]}}